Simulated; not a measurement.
{"formula": "AcTl3", "space_group": "Pm-3m", "property": "orbital make-up of the electronic states", "method": {"name": "r²SCAN, with Löwdin's projections of the states", "program": "our DFT code", "known_error": "In our tests on 61 crystals, our DFT code and VASP agreed within 0.05 eV on a centre and 1 point on a share nine times in ten, but another choice of orbitals often changes a share by 10 to 60% of itself, and typically moves a centre by 0.1 eV, or by 0.3 for an early metal's d and 0.7 for a metal's p."}, "notes": ["Our DFT code projects the states on free atoms' orbitals, made orthogonal by Löwdin's method, and our own script averages over energy, so counts and shares are approximate.", "A shell's centre is the mean energy of the middle 80% of its filled states, over all its element's atoms, and its marks are the means around their 10% and 90% points. Its count includes its share of the bonds, so a formally empty shell has one too.", "Energies are from the Fermi level, and states are counted down to −12 eV, or −17 for Ac 6d, Tl 6s and Tl 6p. A shell may have gaps between its marks, so its centre is a mean and needn't be a level. Weight in a distant band can pull a mark far out, and the centre too.", "Densities of states are of both spins, and are converged to about 5%, except beside narrow peaks and in dips. Those at the Fermi level are averaged over about 0.1 eV, so beside a steep edge they take in its tail.", "The rest of the states lies in shells that aren't named, such as most elements' outer s, or in no orbital, as between the atoms. Most metals' empty p shells aren't projected on, so their neighbours' counts and shares take in part of that weight.", "The d shell of Ac is wide enough to take in part of the neighbours' states, so its weight in the filled states and at the Fermi level can be too high.", "The f shell of Ac is empty in the free atom, so its count is mixed in from other states, and its weight in the filled states and at the Fermi level depends much on the projection.", "These states are calculated without spin–orbit coupling, which would split Tl 6p."], "caution": "The crystal's structure or ground state is in some doubt; see the notes after the results.", "structure": {"cell": {"a": 4.985}, "sites": [["Ac", "1a", 0, 0, 0], ["Tl", "3c", 0, 0.5, 0.5]], "relaxed_in": "r²SCAN", "starting_structure": "a calculated one, made by putting other elements into a structure from the Materials Project or the Crystallography Open Database and relaxing it with the learned potential PET-OMat"}, "values": {"filled_shells": {"Ac 6d": {"electrons_per_atom": 2.3, "centre_eV": -2.31, "lower_mark_eV": -7.5, "upper_mark_eV": -0.2}, "Ac 5f": {"electrons_per_atom": 0.4, "centre_eV": -3.16, "lower_mark_eV": -8.1, "upper_mark_eV": -0.3}, "Tl 6s": {"electrons_per_atom": 1.4, "centre_eV": -6.13, "lower_mark_eV": -8.2, "upper_mark_eV": -3.8}, "Tl 6p": {"electrons_per_atom": 1.7, "centre_eV": -2.33, "lower_mark_eV": -9.2, "upper_mark_eV": -0.3}}, "states_at_the_fermi_level_per_eV_per_atom": 0.58, "mean_states_per_eV_per_atom_in_ranges_from_the_fermi_level": {"−1.5 to 0 eV": 0.76, "−0.3 to 0 eV": 0.71, "0 to 0.3 eV": 0.36, "0 to 1.5 eV": 0.45}, "shares_at_the_fermi_level_percent": {"Tl 6p": 51, "Ac 6d": 34, "Tl 6s": 7, "Ac 5f": 5, "the rest": 3}, "states_at_the_fermi_level_per_eV_per_atom_of_its_element": {"Ac 6d": 0.78, "Ac 5f": 0.11, "Tl 6s": 0.051, "Tl 6p": 0.4}}, "ground_state": {"method": "r²SCAN", "program": "our DFT code", "energy_above_hull_meV_per_atom": 0, "magnetic_order": "none"}, "notes_on_the_results": {"notes": ["Within 1.5 eV of the Fermi level the density of states, per eV and atom and averaged over about 0.1 eV, is highest (1.06) at −0.85 eV. It stays above half of that from −1.28 to +0.03 eV. Within 1.5 eV of the Fermi level it is lowest (0.22) at +1.00 eV.", "The remaining notes are on the crystal's structure and ground state.", "Learned potentials relaxed some other structures of this formula and put them higher, and DFT didn't calculate them, so one may still be lower."]}, "run_times": {"this_property": ["Our DFT code, r²SCAN single point with density of states (4 atoms, 7×7×7 k-mesh, 13×13×13 k-mesh for the density of states): 22 s on 4 vCPUs (Intel Xeon)."]}}